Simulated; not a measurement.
{"formula": "KHTeO3", "space_group": "P-1", "property": "electric field gradients and quadrupole couplings", "method": {"name": "r²SCAN", "program": "dft", "known_error": "In our tests on 74 crystals, 83 quadrupole couplings of various elements lay typically 10% from the measured ones, and within 25% four times in five, though small ones can be far off."}, "notes": ["The gradients are for atoms at rest. Vzz is the tensor's principal value of largest size. A coupling is the size of eQVzz/h, for the isotope's tabulated quadrupole moment Q (Stone, IAEA, INDC(NDS)-0833, 2021). A site's number counts its element's sites in the structure's order.", "Spin–orbit coupling is left out, which can move the gradients at and beside Te. In our tests it moved some heavy elements' by next to nothing, and Bi's in Bi₂Se₃ by over half.", "Our tests had no ²H. Where water or a CH₃, NH₃ or NH₄ group turns, a measured coupling is an average, and can be far smaller.", "The remaining notes are on the crystal's structure and ground state.", "The gap in r²SCAN is typically 20 to 30% too narrow, by our tests."], "caution": "Some of these results are doubtful; see the notes after them.", "structure": {"cell": {"a": 5.624, "b": 6.772, "c": 6.655, "alpha": 118.25, "beta": 115.81, "gamma": 80.6}, "sites": [["K", "2i", 0.0673, 0.313, 0.2099], ["H", "2i", 0.4462, 0.597, 0.8504], ["Te", "2i", 0.3579, 0.0959, 0.6993], ["O", "2i", 0.2616, 0.3604, 0.6749], ["O", "2i", 0.2923, 0.9268, 0.2758], ["O", "2i", 0.4783, 0.247, 0.0711]], "relaxed_in": "r²SCAN", "starting_structure": "a calculated one from the Alexandria database"}, "values": {"sites": {"K": {"Vzz_1e21_V_per_m2": 2.8, "asymmetry": 0.21, "Vzz_axis": "at 83° to its shortest bond (to O)", "isotope": "39K", "quadrupole_coupling_size_MHz": 4.08, "highest_NQR_line_MHz": 2.05}, "H": {"Vzz_1e21_V_per_m2": 2.76, "asymmetry": 0.07, "isotope": "2H", "quadrupole_coupling_size_MHz": 0.19, "highest_NQR_line_MHz": 0.146}, "Te": {"Vzz_1e21_V_per_m2": -52.9, "asymmetry": 0.62}, "O1": {"Vzz_1e21_V_per_m2": 11.6, "asymmetry": 0.2, "isotope": "17O", "quadrupole_coupling_size_MHz": 7.2, "highest_NQR_line_MHz": 2.14}, "O2": {"Vzz_1e21_V_per_m2": 11.1, "asymmetry": 0.29, "isotope": "17O", "quadrupole_coupling_size_MHz": 6.84, "highest_NQR_line_MHz": 2.02}, "O3": {"Vzz_1e21_V_per_m2": 10.0, "asymmetry": 0.93, "isotope": "17O", "quadrupole_coupling_size_MHz": 6.19, "highest_NQR_line_MHz": 1.66}}}, "ground_state": {"method": "r²SCAN", "program": "dft", "energy_above_hull_meV_per_atom": 9, "magnetic_order": "none"}, "notes_on_the_results": {"notes": ["Where the asymmetry is near 1, Vzz's sign and axis say little.", "The remaining notes are on the crystal's structure and ground state.", "The crystal's relaxation moved far from the starting structure."]}, "run_times": {"this_property": ["r²SCAN single point with electric field gradients (12 atoms, 210 k-points): 8 s on 16 vCPUs (Intel Xeon)."]}}